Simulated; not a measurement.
{"property": "binding energies and charge levels of a defect pair", "host": "silicon", "formula": "Si", "space_group": "Fd-3m", "defect": "Ga on a site of Si next to Te on a site of Si", "symbol": "Ga_Si–Te_Si", "method": "The defects' values and the gaps are calculated by DFT, and not measured. The main ones are the hybrid HSE06's, with r²SCAN's beside them where those were obtained. The program is the DFT code, a plane-wave PAW code, at 420 eV, with one mean-value k-point in each supercell. In every functional the cell is held at r²SCAN's lattice, and the host's sites and the distances between them are r²SCAN's. At each charge r²SCAN relaxed many starts in the small cell (sites, bonds made or broken, spins and random moves), and the best of those in the main cell. HSE06 then relaxed the best few at the charges that might be stable, with further starts where a carrier might settle on one atom. In the main cell the lowest states' energies add r²SCAN's change from that k-point to a 2×2×2 mesh. Charged cells have Kumagai and Oba's correction (Phys. Rev. B 89, 195205), by our own code, with the static permittivity. Band edges are the perfect crystal's in the same functional, a hybrid's from a coarse mesh plus r²SCAN's change to a fine one, and they aren't shifted to the measured gap. As a check of the size, r²SCAN's lowest structures were relaxed again in the large cell. There is no spin–orbit coupling, dispersion term or vibrational energy. Each run's spin is collinear and fixed. Open shells with no net spin were tried only on dangling bonds in a covalent crystal, or where some moments had turned over by themselves. Holes on separate anions were mostly tried only with parallel spins, so their net spin is undecided.", "known_error": "Against 60 measured levels of pairs, most of them in Si and none a deep one in an oxide, this method's HSE06 missed by 0.09 eV on average and by at most 0.42, so close levels or spins may be in the wrong order, and 14 of the 60 came out metastable or at or beyond a band's edge. Against 18 measured binding energies HSE06 missed by 0.21 eV on average and by at most 0.74, nearly always binding too strongly. Other functionals' values weren't checked against measurements. Levels in wide-gap oxides and nitrides are probably less sure, since they move with the share of exact exchange. The large cell moved about 95% of r²SCAN's levels and bindings by 0.09 eV or less, though it tends to move a layered host's further. Searching 61 defects again, with three times the random moves, found a lower state in HSE06 for 5 of them, by 0.2 to 0.5 eV, and at 7 of 183 stable charges.", "definitions": "The two parts are nearest neighbours of their kinds of site, and an interstitial lies beside its partner or on an atom beside it. A binding energy is the separate parts' energy less the pair's, so it's positive where they attract. At a fixed charge the parts share it in the cheapest way that their counted states allow, which may leave a hole (h⁺) or an electron (e⁻) to the crystal. At a given Fermi level each has its own stable charge, and electrons come and go at that level. A neutral defect is the lowest of its neutral state and its charged ones with their carriers given to the crystal, at the band's edge or self-trapped. Each charge has the lowest sites, shape and spin that were found for it, so a level may join states on unlike sites. Levels are thermodynamic. Stable charges, structures and unlabelled values are HSE06's. A level at or just beyond an edge is of a localised state, and may lie inside the real gap, above all where HSE06's is too narrow. Another functional's values are for the same charges, from its own valence band, and may lie outside its own gap. They're left out where no such state was obtained in it, or its lowest isn't counted. A state isn't counted if a carrier has over 30% of its weight spread on the far half of the atoms, so shallow, hydrogen-like levels are missing, and such a donor or acceptor shows as charged across the gap. Nor is one in which the host breaks down at an extreme charge, by joining its anions with more holes than the parts bring or by further atoms leaving their sites, though most that have a milder charge's shape do count, as do most pairs with v_O at +2. Such states weren't searched in full. A state's energy is its cell's less the perfect cell's, with its electrons exchanged at the valence band's top and no reservoir for its atoms. Its nearest atoms are in Å from its middle. An atom's moment is the spin in its share of the cell, which can be a neighbour's dangling bond's. A small v is a vacancy.", "notes_with_values_in_HSE06_unless_they_name_another_method": [], "band_gap_eV": {"HSE06": 1.14, "r2SCAN": 0.77}, "binding_energies": {"at_fixed_charge": [{"reaction": "Ga_Si(-1) + Te_Si(+2) → Ga_Si–Te_Si(+1)", "binding_eV": {"HSE06": 1.31, "r2SCAN": 1.27, "r2SCAN_in_the_large_cell": 1.27}}, {"reaction": "Ga_Si(-1) + Te_Si(+1) → Ga_Si–Te_Si(0)", "binding_eV": {"HSE06": 0.97, "r2SCAN": 0.94, "r2SCAN_in_the_large_cell": 0.96}}], "by_fermi_level_in_HSE06": [{"fermi_level": "the valence band's top", "reaction": "Ga_Si(-1) + Te_Si(+2) → Ga_Si–Te_Si(+1)", "binding_eV": {"HSE06": 1.31}}, {"fermi_level": "mid-gap", "reaction": "Ga_Si(-1) + Te_Si(+2) → Ga_Si–Te_Si(+1)", "binding_eV": {"HSE06": 1.31}}, {"fermi_level": "the conduction band's bottom", "reaction": "Ga_Si(-1) + Te_Si(0) → Ga_Si–Te_Si(0) + e⁻", "binding_eV": {"HSE06": 0.84}}], "between_neutral_defects_in_HSE06": {"binding_eV": {"HSE06": 1.98}, "with_their_carriers_in_the_crystal": ["Ga_Si(-1)"]}, "further_apart_in_r2SCAN": {"charge": 1, "about": "Some pairings beyond nearest neighbours, on the nearest pair's kinds of site, each relaxed once at its spin, with no search. A negative energy means that it's bound more strongly.", "pairings": [{"sites_apart_Å": 3.85, "energy_above_the_nearest_pair_eV": {"r2SCAN": 0.63}}, {"sites_apart_Å": 4.52, "energy_above_the_nearest_pair_eV": {"r2SCAN": 0.72}}, {"sites_apart_Å": 5.45, "energy_above_the_nearest_pair_eV": {"r2SCAN": 0.8}}]}}, "stable_charges_in_HSE06": [1, 0], "charge_transition_levels": [{"transition": "(+1/0)", "above_valence_band_eV": {"HSE06": 1.07, "r2SCAN": 0.74, "r2SCAN_in_the_large_cell": 0.71}, "below_conduction_band_in_HSE06_eV": 0.07}], "parts_alone": {"Ga_Si": {"stable_charges_in_HSE06": [-1], "charge_transition_levels": []}, "Te_Si": {"stable_charges_in_HSE06": [2, 1, 0], "charge_transition_levels": [{"transition": "(+2/+1)", "above_valence_band_eV": {"HSE06": 0.74, "r2SCAN": 0.4, "r2SCAN_in_the_large_cell": 0.4}, "below_conduction_band_in_HSE06_eV": 0.41}, {"transition": "(+1/0)", "above_valence_band_eV": {"HSE06": 1.01, "r2SCAN": 0.68, "r2SCAN_in_the_large_cell": 0.66}, "below_conduction_band_in_HSE06_eV": 0.13}]}}, "states": [{"method": "HSE06, with r²SCAN's change to the finer mesh in its energy", "charge": 1, "stable_for_fermi_levels_eV": [0.0, 1.07], "net_spin_μB": 0, "structure": "One Ga lies 0.35 Å from a 4-fold site of Si, with 3 Si at 2.37 Å and 1 Te at 2.72 Å. One Te lies on a 4-fold site of Si, with 3 Si at 2.59 Å and 1 Ga at 2.72 Å. Those two atoms are 2.72 Å apart.", "energy_eV": {"HSE06": -9494.78}, "of_which_Kumagai_Oba_correction_eV": 0.168, "nearest_atoms": ["Ga -0.79 0.78 0.79", "Te 0.79 -0.78 -0.79", "Si 0.83 2.00 2.01", "Si -2.01 2.00 -0.83", "Si -2.01 -0.84 2.01", "Si 2.28 -2.28 0.71", "Si -0.71 -2.28 -2.28", "Si 2.28 0.71 -2.28"]}, {"method": "HSE06, with r²SCAN's change to the finer mesh in its energy", "charge": 0, "stable_for_fermi_levels_eV": [1.07, 1.14], "net_spin_μB": 1, "structure": "One Ga lies on a 4-fold site of Si, with 3 Si at 2.37 Å and 1 Te at 2.72 Å. One Te lies on a 4-fold site of Si, with 3 Si at 2.61 to 2.62 Å and 1 Ga at 2.72 Å. Those two atoms are 2.72 Å apart. No atom near it has a moment of 0.1 μB.", "energy_eV": {"HSE06": -9493.707}, "of_which_Kumagai_Oba_correction_eV": 0, "nearest_atoms": ["Ga -0.78 -0.78 0.78", "Te 0.78 0.78 -0.78", "Si 0.80 -2.03 2.03", "Si -2.03 0.80 2.03", "Si -2.03 -2.03 -0.80", "Si 2.26 2.26 0.78", "Si 2.26 -0.78 -2.26", "Si -0.79 2.26 -2.26"]}, {"method": "HSE06, with r²SCAN's change to the finer mesh in its energy", "charge": -1, "stable_for_fermi_levels_eV": null, "net_spin_μB": 0, "structure": "One Ga lies on a 4-fold site of Si, with 3 Si at 2.37 Å and 1 Te at 2.72 Å. One Te lies on a 4-fold site of Si, with 3 Si at 2.63 Å and 1 Ga at 2.72 Å. Those two atoms are 2.72 Å apart.", "energy_eV": {"HSE06": -9492.424}, "of_which_Kumagai_Oba_correction_eV": 0.004}], "search": {"charges_tried": [-3, -2, -1, 0, 1, 2, 3], "r2SCAN_relaxations_in_the_small_cell": 233, "r2SCAN_relaxations_in_the_main_cell": 7, "HSE06_relaxations": 3}, "host_crystal": {"lattice": "relaxed in r²SCAN", "primitive_cell_Å": ["0.0000 2.7221 -2.7221", "-2.7221 -2.7221 0.0000", "0.0000 2.7221 2.7221"], "atoms_Å": ["Si -2.0415 0.6805 -2.0416", "Si -0.6805 2.0416 2.0416"], "static_permittivity_in_r2SCAN_xx_yy_zz": [11.7, 11.7, 11.7], "supercells": {"small": {"atoms": 64, "nearest_image_Å": 10.9}, "main": {"atoms": 216, "nearest_image_Å": 16.3, "matrix": [[-3, -6, -3], [-3, 0, 3], [-3, 0, -3]], "k_point": [0.23, -0.23, -0.25]}, "large": {"atoms": 512, "nearest_image_Å": 21.8}}}, "run_times": ["search of many r²SCAN relaxations, four at a time, in the small cell, 11 runs (64 atoms): 311 to 1,009 s each on 16 vCPUs (AMD EPYC, Intel Xeon).", "r²SCAN relaxation, in the main cell, 11 runs: 70 to 264 s each on 8 vCPUs (AMD EPYC, Intel Xeon).", "HSE06 band edges, in the primitive cell (2 atoms): 7 s on 32 vCPUs (AMD EPYC).", "r²SCAN band edges, in the primitive cell, 2 runs (2 atoms): 6 to 14 s each on 32 vCPUs (AMD EPYC).", "HSE06 relaxation, in the main cell, 4 runs: 7 to 17 s each on one H100.", "r²SCAN single point, in the main cell on 2×2×2 k-points, 10 runs: 87 to 264 s each on 16 vCPUs (AMD EPYC).", "r²SCAN single point, in the main cell, 3 runs: 56 to 149 s each on 8 vCPUs (AMD EPYC).", "r²SCAN relaxation, in the large cell: 113 s on 32 vCPUs (AMD EPYC).", "r²SCAN relaxation, in the large cell, 3 runs: 10 to 20 s each on one H100."]}